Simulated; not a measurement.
{"formula": "Zr2NiGa2", "space_group": "C2/m", "property": "Bader charges", "method": {"name": "r²SCAN, with Bader's analysis of the density", "program": "our DFT code", "known_error": "In our tests on over 100 crystals, our DFT code's and VASP's mean charges of an element differed by 0.01 e in the median, and by about 0.3 e at most, in perchlorates, where our DFT code's match a calculation with all the electrons."}, "notes": ["Sites are numbered by element in the order of the structure's list, and are given only where an element's atoms differ by 0.05 e or more.", "A Bader charge is not an oxidation state: in a salt it's usually smaller, and in an alloy it also counts how the atoms share the space.", "Our own script averages the atoms' charges, and gives any maximum of the density on a bond between two like atoms of a non-metal or metalloid to those atoms.", "Electrons between the atoms, as in an electride, count as an atom's unless the density has a maximum there."], "caution": "The crystal's structure or ground state is in some doubt; see the notes after the results.", "structure": {"cell": {"a": 9.947, "b": 4.004, "c": 9.685, "beta": 116.93}, "sites": [["Zr", "4i", 0.0011, 0, 0.3253], ["Zr", "4i", 0.1854, 0, 0.1091], ["Ni", "4i", 0.2807, 0, 0.6591], ["Ga", "4i", 0.3512, 0, 0.4405], ["Ga", "4i", 0.4744, 0, 0.1169]], "relaxed_in": "r²SCAN", "starting_structure": "a calculated one from the Alexandria database"}, "values": {"mean_charges_e": {"Zr": 1.45, "Ni": -0.99, "Ga": -0.95}, "charges_of_unlike_sites_e": {"Zr1": 1.49, "Zr2": 1.4, "Ga1": -0.58, "Ga2": -1.32}, "mean_basin_volumes_Å3": {"Zr": 15.6, "Ni": 16.4, "Ga": 19.2}}, "ground_state": {"method": "r²SCAN", "program": "our DFT code", "energy_above_hull_meV_per_atom": 51, "magnetic_order": "ferromagnetic", "kind_of_order_is_decided_in_this_method": false}, "notes_on_the_results": {"notes": ["The remaining notes are on the crystal's structure and ground state.", "The magnetic order is undecided, since the lowest states are too close to rank with confidence. DFT often gives a metal weak moments that the real one lacks, so this one's may not be real."]}, "run_times": {"this_property": ["Our DFT code, r²SCAN single point with Bader charges (10 atoms, 540 k-points, spin-polarised): 2.1 min on 16 vCPUs (Intel Xeon)."]}}